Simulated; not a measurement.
{"subject": "2H-MoSe₂ with N on 1% of the Se sites (3.2×10²⁰ cm⁻³)", "series": ["Dopants on 1% of the Se sites of 2H-MoSe₂ (3.2×10²⁰ cm⁻³)", "N on Se in 2H-MoSe₂"], "host": {"name": "2H-MoSe₂", "space_group": "P6_3/mmc", "conventional_vectors_ang": {"a": [3.305, 0.0, 0.0], "b": [-1.653, 2.863, 0.0], "c": [0.0, 0.0, 13.093]}, "about": "Its lattice was relaxed beforehand in our DFT code, with r²SCAN+rVV10. It's the bulk layered crystal, and not a monolayer. Where the cell has several layers, only one holds a dopant.", "conduction_edge_at": "0.54 of the way from Γ to K", "valence_edge_at": "Γ"}, "cell": {"about": "One neutral dopant in a periodic cell with the undoped lattice, so the dopants form an ordered array, all of them substitutional, with no pairs, clusters or compensating defects. It doesn't show whether so much can be dissolved, or how much of it would be active in a real sample. In particular, one neutral dopant can't form a negative DX centre by taking another's electron.", "formula": "Mo50Se99N", "nearest_dopants_apart_ang": 13.1, "vectors_ang": [[0.0, 0.0, -13.093], [8.263, -14.313, 0.0], [-16.527, 0.0, 0.0]]}, "structure": {"method": "r²SCAN+rVV10 in VASP 6.6.1 (our patched build), on a k-mesh of 3×3×3, through Γ, with our own optimiser. PBEsol first relaxed 6 starts with no symmetry in a cell of 72 atoms: the dopant on its site, with its neighbours moved out or in, with a bond broken in either of two ways, and shaken. r²SCAN+rVV10 then relaxed the lowest few there, each with the symmetry that it nearly had, and the best once more with no symmetry and a bond stretched. The lowest, and up to three others that might be lower at this concentration, were then relaxed in this cell. A form with less symmetry is taken only if it's lower by about 0.03 eV. In r²SCAN+rVV10, a dopant whose valence differs from the replaced atom's began with a moment, and unless one is given lost it, or was lower without it. A hybrid's own relaxation, which wasn't run, might trap a carrier that this leaves free.", "site": "Se site, beside 3 Mo", "point_group": "3m", "keeps_the_site's_symmetry": true, "dopant's_move_ang": 0.77, "bonds_ang": ["Mo 1.999", "Mo 1.999", "Mo 1.999"], "moment_bohr_magnetons": 0.83, "the_replaced_atom's_bonds_ang": ["Mo 2.530", "Mo 2.530", "Mo 2.530"], "atoms_near_the_dopant_ang": ["N 0.000 0.000 0.000", "Mo 1.530 -0.883 0.936", "Mo -1.530 -0.883 0.936", "Mo 0.000 1.767 0.936", "Se 0.000 0.000 2.785", "Se -3.230 -0.004 -0.756", "Se 3.230 -0.004 -0.756", "Se 1.619 -2.795 -0.756", "Se -1.619 -2.795 -0.756", "Se -1.611 2.799 -0.756", "Se 1.611 2.799 -0.756", "Mo 0.000 -3.809 0.889", "Mo -3.299 1.905 0.889", "Mo 3.299 1.905 0.889", "Se -3.294 -0.005 2.545", "Se 3.294 -0.005 2.545", "Se 1.651 -2.850 2.545", "Se -1.651 -2.850 2.545", "Se -1.643 2.855 2.545", "Se 1.643 2.855 2.545"]}, "lattice_strain": {"method": "r²SCAN+rVV10 in VASP 6.6.1 (our patched build): the doped cell's stress, less the undoped cell's and corrected for the plane waves' cutoff and the forces left on its atoms, over the host's stiffness. This is the strain that would free the cell, to first order, averaged over the dopant's orientations. It includes the free carriers' own effect. The bands below are at the undoped lattice, and the gap's further change is the undoped host's under this strain, in r²SCAN+rVV10.", "known_error": "Against measured lattices, for 17 dopants in Si, Ge, diamond, GaAs, GaSb and two oxides, the median error in the strain over the dopants' density was 0.25 Å³, or 9%, with every sign right, which passed our check. In those oxides, Nb's in SrTiO₃ was 1% too large, and Sn's in In₂O₃ 37% too small. It has no layered host.", "mean_linear_strain_percent": -0.094, "by_axis_percent": {"across c": -0.105, "along c": -0.071}, "linear_strain_over_the_dopants'_density_ang3": -2.9, "gap's_further_change_eV": -0.002}, "bands": {"method": "Each method is a self-consistent run in VASP 6.6.1 (our patched build) on the structure above, with a Gaussian smearing of 0.08 eV and no spin–orbit coupling. Our own script unfolds its orbitals by projecting them on the host's Bloch states. A doped cell's band edge is where most of the weight of the host's edge state has gone, so the dopant's own states may lie in the gap beyond it. Where the dopant splits degenerate states, an edge or valley is the mean of those that fold onto one k-point of the cell. Changes are from the same cell with no dopant, and an edge's own shift is against the mean potential at the cores of the host's atoms beyond the dopant's neighbours. A share on an atom is that of the weight within all the atoms' spheres. Carriers count as free where over half of their orbital (or 35%, if that gives a whole number of them) lies on the host's few states nearest the edge, or nearly all on its nearest dozen, and the edge itself holds some. Two filled orbitals that share one such state evenly count as one. The plane waves reach 430 eV, with the PAW files Mo_sv, N_GW and Se_GW. Levels are from the doped cell's valence edge, and their ranges are over the k-points that were run. The dopant's own are the states with over a quarter of their weight on it, within the energies that were looked at. For these levels, an edge that isn't well defined is taken as the undoped cell's, aligned by the potential at the cores, or, in a cell with no free carriers or partly filled band, as its lowest empty level, if that is higher.", "known_error": "Which of a dopant's carriers are bound, and its own levels, weren't checked against measurements, and one dopant in a cell can't be a mixture of charge states. Mo on 6.25% of In₂O₃'s In sites has no free electrons here in HSE06, though measured Mo-doped films have 2 to 5×10²⁰ cm⁻³. In our tests on F in ZnO and Al in Si, a cutoff of 620 eV with finer grids moved the meta-GGAs' change of gap, Fermi level and mass by at most 1%. For Al in 54 atoms of Si, a finer k-mesh moved HSE06's by 3%, 1% and under 1%. The array's shape matters. For 147 dopants in two shapes of cell, scaled to one concentration, r²SCAN's change of gap differed by a median of 0.012 eV (28% of it), and for one in ten by over 0.04 eV, or more than its own size.", "r²SCAN, a meta-GGA": {"k_mesh": "3×3×3, through Γ", "spin": "It was started with a moment, and the array's moments are all parallel. An edge's level is the two spins' mean.", "outcome": "The dopant mixes so strongly with the host's valence band that its holes are neither clearly free nor clearly bound, so they are given no number, Fermi level or mass.", "moment_bohr_magnetons": {"cell": 0.84, "in_the_dopant's_sphere": 0.14, "in_its_neighbours'": 0.04}, "undoped_gap_eV": 0.998, "conduction_edge": {"shift_eV": 0.03, "weight_kept_percent": 95, "on_the_dopant_percent": 0.1, "minority_spin_over_majority_eV": 0.009}, "valence_edge": {"note": "It isn't well defined, since the dopant spreads its weight over levels that lie well apart.", "split_in_the_minority_spin_between": [{"shift_eV": -0.233, "weight_percent": 38}, {"shift_eV": 0.197, "weight_percent": 60}]}, "gap_between_the_cell's_filled_and_empty_bands_at_the_k_points_run_eV": 0.044, "next_valleys": [{"band": "conduction", "at": "0.25 of the way from K to H", "from_the_edge_when_undoped_eV": 0.179, "change_eV": -0.051}, {"band": "valence", "at": "K", "from_the_edge_when_undoped_eV": 0.322, "change_eV": null}], "impurity_bands_in_the_gap": [{"spin": "minority", "mean_eV": 0.15, "range_eV": [0.12, 0.2], "filled_percent": 8, "on_the_dopant_percent": 11, "on_its_neighbours_percent": 14, "can_hold_electrons": 1}], "energies_looked_at_eV": [-1.1, 1.8]}, "TASK, a meta-GGA made for band gaps": {"k_mesh": "3×3×3, through Γ", "spin": "It was started with a moment, and the array's moments are all parallel. An edge's level is the two spins' mean.", "outcome": "The dopant mixes so strongly with the host's valence band that its holes are neither clearly free nor clearly bound, so they are given no number, Fermi level or mass.", "moment_bohr_magnetons": {"cell": 0.85, "in_the_dopant's_sphere": 0.15, "in_its_neighbours'": 0.03}, "undoped_gap_eV": 1.223, "conduction_edge": {"shift_eV": 0.025, "weight_kept_percent": 94, "on_the_dopant_percent": 0.0, "minority_spin_over_majority_eV": 0.009}, "valence_edge": {"note": "It isn't well defined, since the dopant spreads its weight over levels that lie well apart.", "split_in_the_minority_spin_between": [{"shift_eV": -0.238, "weight_percent": 39}, {"shift_eV": 0.214, "weight_percent": 59}]}, "gap_between_the_cell's_filled_and_empty_bands_at_the_k_points_run_eV": 0.045, "next_valleys": [{"band": "conduction", "at": "0.25 of the way from K to H", "from_the_edge_when_undoped_eV": 0.033, "change_eV": -0.047}, {"band": "valence", "at": "K", "from_the_edge_when_undoped_eV": 0.329, "change_eV": null}], "impurity_bands_in_the_gap": [{"spin": "minority", "mean_eV": 0.16, "range_eV": [0.13, 0.21], "filled_percent": 7, "on_the_dopant_percent": 11, "on_its_neighbours_percent": 15, "can_hold_electrons": 1}], "energies_looked_at_eV": [-1.1, 1.9]}, "LAK, a meta-GGA made for gaps and bonding": {"k_mesh": "3×3×3, through Γ", "spin": "It was started with a moment, and the array's moments are all parallel. An edge's level is the two spins' mean.", "outcome": "The dopant mixes so strongly with the host's valence band that its holes are neither clearly free nor clearly bound, so they are given no number, Fermi level or mass.", "moment_bohr_magnetons": {"cell": 0.92, "in_the_dopant's_sphere": 0.15, "in_its_neighbours'": 0.03}, "undoped_gap_eV": 1.063, "conduction_edge": {"shift_eV": 0.029, "weight_kept_percent": 95, "on_the_dopant_percent": 0.1, "minority_spin_over_majority_eV": 0.011}, "valence_edge": {"note": "It isn't well defined, since the dopant spreads its weight over levels that lie well apart.", "split_in_the_minority_spin_between": [{"shift_eV": -0.226, "weight_percent": 40}, {"shift_eV": 0.221, "weight_percent": 57}]}, "gap_between_the_cell's_filled_and_empty_bands_at_the_k_points_run_eV": 0.084, "next_valleys": [{"band": "conduction", "at": "0.25 of the way from K to H", "from_the_edge_when_undoped_eV": 0.172, "change_eV": -0.05}, {"band": "valence", "at": "K", "from_the_edge_when_undoped_eV": 0.313, "change_eV": null}], "impurity_bands_in_the_gap": [{"spin": "minority", "mean_eV": 0.18, "range_eV": [0.15, 0.22], "filled_percent": 4, "on_the_dopant_percent": 11, "on_its_neighbours_percent": 15, "can_hold_electrons": 1}], "energies_looked_at_eV": [-1.1, 1.9]}, "no_result": {"HSE06": "It wasn't run in this cell."}}, "run_times": ["PBEsol relaxation of a doped cell in VASP, 6 runs (72 atoms): 567 to 1,717 s each on 16 vCPUs (AMD EPYC).", "r²SCAN+rVV10 relaxation of a doped cell in VASP, 5 runs (72 to 150 atoms): 2,399 to 14,661 s each on 32 vCPUs (AMD EPYC, Intel Xeon).", "r²SCAN bands of the doped cell in VASP (150 atoms): 7,407 s on 32 vCPUs (Intel Xeon).", "r²SCAN bands of the undoped cell in VASP (150 atoms): 4,006 s on 32 vCPUs (AMD EPYC).", "TASK bands of the doped cell in VASP (150 atoms): 6,465 s on 32 vCPUs (AMD EPYC).", "TASK bands of the undoped cell in VASP (150 atoms): 3,133 s on 32 vCPUs (AMD EPYC).", "LAK bands of the doped cell in VASP (150 atoms): 8,897 s on 32 vCPUs (AMD EPYC).", "LAK bands of the undoped cell in VASP (150 atoms): 3,175 s on 32 vCPUs (AMD EPYC).", "r²SCAN+rVV10 stress of the doped cell in VASP (150 atoms): 16,844 s on 32 vCPUs (AMD EPYC).", "r²SCAN+rVV10 stress of the undoped cell in VASP (150 atoms): 4,816 s on 32 vCPUs (AMD EPYC)."]}